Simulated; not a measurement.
{"step": "H2* → 2 H*", "covered_by": "H*, 9 in the cell, or 7.8 a nm²", "face": "NiSi₂(111)", "about": "Part of a network of reactions for the thermal atomic layer deposition of NiSi2 on itself. The slab was cut from the crystal at rev-vdW-DF2's lattice (a = 5.437 Å), and is 10.9 Å thick, with its lowest 50% of atoms held and Si outermost. In rev-vdW-DF2 it had the lowest surface energy of 18 endings of 9 low-index faces that aren't polar, each in its smallest cell, at chemical potentials midway between those of the film's equilibria with its two neighbouring solids. In rev-vdW-DF2's tests of this slab with Cl, CO and an adatom, a finer k-mesh than the energies' moved an energy of adsorption by up to 0.02 eV (2.5%), a wider cell (where the site was the same) by 0.009 eV (1.1%), and more held layers by 0.01 eV (1.2%), where the percentages are of those energies' mean size.", "method": "Plane-wave PAW DFT in our DFT code. rev-vdW-DF2 made the structures and vibrations, from starts that learned potentials proposed, and r²SCAN+rVV10, optB88-vdW and RPBE are single points on those structures. optB88-vdW is close kin to rev-vdW-DF2, so their agreement shows little. RPBE has no dispersion, so it binds large fragments too weakly, to the slab and to each other. A star marks what is adsorbed. Energies are electronic, with no zero-point energy unless they say so. PET-MAD ran with D3 dispersion. The slab is Ni36Si72, with its lowest 54 atoms held, in a cell of 1.15 nm² by 27.5 Å, with a dipole correction. Its k-mesh is 2×2 shifted for structures and 3×3 shifted for energies, which are extrapolated from a Gaussian smearing of 0.2 eV. Each energy had a search for lower electronic states. rev-vdW-DF2's also tested for a magnet, and the other methods have spin only where it found one. In a bond or a structure the slab's atoms are marked (s) and the layer's (l), and z is from the slab's highest atom under the layer alone. Atoms count as bonded within 1.22 times the sum of their covalent radii plus 0.1 Å, and hollows of different stacking aren't told apart. Wavenumbers are with the slab held still, so by the reduced mass the stretch of a bond to one of its atoms is too low, by up to about half where that atom is much the lighter. The layer is held still too, so the stretch of a heavy atom's bond to one of its light atoms can be several times too low. The layer's copies are spectators, and whatever the equation names is added to them. Every structure has that same count, which stay whole on the slab but are arranged anew, and its energy is taken against the layer alone, as its own search arranged it, which needn't be the lowest way. What is added can squeeze the spectators into the rest of a small cell, which can cost more than on a wide face at this coverage. Only a metal atom that is added, bare or in a complex, may bond to spectators, and not if one of its ligands is their like. Any other bond to one counts as another species, and so as another step. Whether such a layer would form, or last at a process's temperature, isn't tested here. Each reactant and product is at its lowest found, in a cell of its own with the whole layer. But H2* was sought by landing the free molecule, so a lower form may lie behind a barrier. A path may pass through such a form, and the values still count from the given one.", "the_layer_alone_in_rev-vdW-DF2": {"copies_by_their_bonds": {"H to 1 Si": 9}}, "search": "The learned potential PET-MAD began 18 scans and 40 guesses with the bonds half made, tried tops in 80 further arrangements of the spectators, and refined the lowest. DFT tried 2 of its lowest paths, and a lower one may exist. Moves between sites, of the spectators too, are taken to be faster than the step.", "known_errors": ["Against 15 barriers of small molecules on Ru, Rh, Ir and NiAl, derived from measurements (three are those of functionals that match molecular beams, one of them RPBE), the mean absolute error was 0.41 eV (46% of the mean size) in rev-vdW-DF2, 0.50 (55%) in r²SCAN+rVV10, 0.35 (39%) in optB88-vdW and 0.16 (18%) in RPBE. On average rev-vdW-DF2 put the 7 from the gas 0.56 eV (77%) too low, the 5 splittings on the surface 0.29 eV (31%) too low and the 3 recombinations 0.28 eV (22%) too high. In rev-vdW-DF2, 29 differences between them of over 0.2 eV (0.87 on average) were 58% off, and 86% had the right sign. So rev-vdW-DF2 missed our pass mark (0.2 eV and 25%, with differences under 50% off and 85% right in sign). RPBE met it. Trends between faces are barely tested. No measured case had a halogen, a precursor or a large ligand, or was on Mo or a silicide.", "That check is of clean faces. Among spectators only two values were checked, water's binding among O on Ru and CO's barrier to burning among O on Rh (with 0.44 of a layer, against the measured 0.5), and the mean absolute error was 0.18 eV (20% of the mean size) in rev-vdW-DF2, 0.33 (37%) in r²SCAN+rVV10, 0.18 (21%) in optB88-vdW and 0.27 (30%) in RPBE. These are too few for a pass.", "A lower arrangement may exist. A fragment that is no step's reactant has seldom had such a start.", "Of 161 random states and tops on covered faces, a search twice as long from another seed found one lower by over 0.1 eV for 29 (18%), by 1.12 eV at most, and only a higher one for 25. It found one for 1 of the 2 that had none.", "In 14 random cases with no spin in the narrower cells, VASP's r²SCAN+rVV10 gave the saddles' heights over their two ends within 0.008 eV of this program's on average (1.0% of their mean size), and 0.04 eV at worst."], "outcome": "The top is a saddle that was converged on DFT's forces, with a negative curvature along its mode. DFT relaxations from its two sides gave the structures before and after it. Those could stop at 0.05 eV/Å, so either may be a shelf and no true minimum. It's the highest point of a path of several stages, not all of which DFT followed.", "top_above_the_reactants_eV": {"covered": {"rev-vdW-DF2": 1.05, "r²SCAN+rVV10": 0.97, "optB88-vdW": 1.17, "RPBE": 1.21, "range": "0.24 eV, 22% of their mean size (0.20 eV without RPBE)"}, "clean": {"rev-vdW-DF2": 0.8, "r²SCAN+rVV10": 0.79, "optB88-vdW": 0.83, "RPBE": 0.91}}, "top_above_the_free_molecule_eV": {"covered": {"rev-vdW-DF2": 1.0, "r²SCAN+rVV10": 0.94, "optB88-vdW": 1.11, "RPBE": 1.21, "range": "0.27 eV, 25% of their mean size (0.17 eV without RPBE)", "signs": "agree"}, "clean": {"rev-vdW-DF2": 0.75, "r²SCAN+rVV10": 0.74, "optB88-vdW": 0.76, "RPBE": 0.92}}, "top_above_the_products_eV": {"covered": {"rev-vdW-DF2": 0.83, "r²SCAN+rVV10": 0.9, "optB88-vdW": 0.84, "RPBE": 0.81, "range": "0.09 eV, 11% of their mean size (0.07 eV without RPBE)"}, "clean": {"rev-vdW-DF2": 1.32, "r²SCAN+rVV10": 1.58, "optB88-vdW": 1.36, "RPBE": 1.36}}, "reaction_energy_eV": {"covered": {"rev-vdW-DF2": 0.22, "r²SCAN+rVV10": 0.06, "optB88-vdW": 0.32, "RPBE": 0.39, "range": "0.33 eV, 133% of their mean size (0.26 eV without RPBE)", "signs": "agree"}, "clean": {"rev-vdW-DF2": -0.52, "r²SCAN+rVV10": -0.79, "optB88-vdW": -0.54, "RPBE": -0.45}}, "rise_of_the_top_from_the_clean_face_eV": {"rev-vdW-DF2": 0.25, "r²SCAN+rVV10": 0.19, "optB88-vdW": 0.35, "RPBE": 0.29, "range": "0.16 eV, 59% of their mean size (0.16 eV without RPBE)", "signs": "agree"}, "rates": {"about": "By transition-state theory, at kT/h over the highest in free energy of the top and the two sides, with no tunnelling, diffusion or count of equivalent paths. Where two fragments meet, a constant is per site, and is to be multiplied by both coverages. The adsorbate's atoms vibrate harmonically on a rigid slab, with imaginary modes and those under 50 cm⁻¹ raised to that, which understates the entropy of what is loosely bound. They leave out the layer's own vibrations and the entropy of its arrangements.", "°C": [200, 300, 400], "forward": {"rev-vdW-DF2_zero_point_change_to_the_top_eV": 0.02, "rev-vdW-DF2_prefactor_over_the_top_at_300_°C_per_s": "1.5e+10", "log10_rate_constant_per_s": {"rev-vdW-DF2": [-1.0, 0.8, 2.1], "r²SCAN+rVV10": [-0.2, 1.5, 2.7], "optB88-vdW": [-2.3, -0.3, 1.2], "RPBE": [-2.7, -0.6, 0.9], "range": [2.5, 2.1, 1.8], "range_without_RPBE": [2.1, 1.8, 1.5]}}, "backward": {"rev-vdW-DF2_zero_point_change_to_the_top_eV": -0.04, "rev-vdW-DF2_prefactor_over_the_top_at_300_°C_per_s": "9.9e+12", "log10_rate_constant_per_s": {"rev-vdW-DF2": [4.5, 6.1, 7.1], "r²SCAN+rVV10": [3.7, 5.4, 6.6], "optB88-vdW": [4.4, 5.9, 7.0], "RPBE": [4.7, 6.2, 7.2], "range": [1.0, 0.8, 0.6], "range_without_RPBE": [0.8, 0.7, 0.5]}}, "from_the_gas": {"about": "Of an ideal gas that is trapped at every collision, and then either leaves or takes this step, on 15 sites a nm². It assumes a free way to where the path begins, which may be a ready hole in the layer, so the real chance may be orders of magnitude lower.", "collisions_per_site_and_s_at_10_Pa": [57000.0, 52000.0, 48000.0], "log10_chance_per_collision_if_the_way_in_is_free": {"rev-vdW-DF2": [-12.6, -10.7, -9.3], "r²SCAN+rVV10": [-11.9, -10.1, -8.9], "optB88-vdW": [-13.8, -11.7, -10.2], "RPBE": [-14.9, -12.6, -10.9], "range": [3.0, 2.5, 2.0], "range_without_RPBE": [1.9, 1.6, 1.3]}}}, "in_rev-vdW-DF2": {"apart": {"H2*": "it lies clear of the slab", "H*": "H to 1 Ni and 1 Si"}, "along_the_path": {"before": {"eV_against_the_top_on_the_structures_mesh": -0.12, "parting_H1–H2_Å": 0.84, "bonded": "H to 1 Ni (×2)"}, "top": {"eV_against_the_top_on_the_structures_mesh": 0.0, "parting_H1–H2_Å": 1.2, "bonded": "H to 1 Ni (×2)"}, "after": {"eV_against_the_top_on_the_structures_mesh": -0.2, "parting_H1–H2_Å": 1.92, "bonded": "H to 1 Ni and 1 Si (×2)"}}, "at_the_top": {"bonds_to_the_slab_Å": {"H1–Ni(s)": [1.53], "H2–Ni(s)": [1.53]}, "bader_charge_e": -0.24, "bader_charges_e": {"H1": -0.12, "H2": -0.12}, "work_function_eV": {"the_layer_alone": 4.84, "with_it": 4.66}, "wavenumbers_cm-1": "774i 367 535 649 1738 1797", "to_the_nearest_spectators_Å": ["H1–H(l) 2.09", "H2–H(l) 2.09", "H2–H(l) 2.68"], "structure_Å": "H1 0.00 0.00 0.87; H2 0.62 1.03 0.87; Ni(s) 0.45 0.44 -0.53; H(l) -1.78 -0.84 1.57; H(l) 0.44 3.00 1.56; H(l) 2.51 -0.75 1.52"}}, "run_times": ["a search for a fragment's layers with the learned potential PET-MAD (135 atoms): 2,853 s on 16 vCPUs (AMD EPYC).", "anneals by molecular dynamics, and relaxations with a learned potential, and not DFT (117 atoms): 87 s on one shared H100.", "relaxations with a learned potential, and not DFT (117 atoms): 1 s on one shared H100.", "rev-vdW-DF2 relaxation of a slab in our DFT code, 5 runs (117 atoms): 53 to 86 s each on 16 vCPUs (AMD EPYC, Intel Xeon).", "rev-vdW-DF2 single point on a slab in our DFT code, with a search for lower electronic states, 4 runs (117 to 119 atoms): 33 to 850 s each on 16 vCPUs (AMD EPYC, Intel Xeon).", "a search for a fragment's poses with the learned potential PET-MAD (110 atoms): 163 s on 16 vCPUs (Intel Xeon).", "a search for a step's saddles with the learned potential PET-MAD, 2 runs (110 to 119 atoms): 1,164 to 2,407 s each on 16 vCPUs (AMD EPYC, Intel Xeon).", "a search for a fragment's poses among spectators with the learned potential PET-MAD (119 atoms): 434 s on 16 vCPUs (Intel Xeon).", "rev-vdW-DF2 search for a saddle and its ends in our DFT code, with the learned potential PET-MAD choosing the steps (119 atoms): 1,218 s on 16 vCPUs (Intel Xeon).", "r²SCAN+rVV10 single point on a slab in our DFT code, with a search for lower electronic states, 2 runs (117 to 119 atoms): 213 to 357 s each on 16 vCPUs (Intel Xeon).", "optB88-vdW single point on a slab in our DFT code, with a search for lower electronic states, 2 runs (117 to 119 atoms): 79 to 199 s each on 16 vCPUs (Intel Xeon).", "RPBE single point on a slab in our DFT code, with a search for lower electronic states, 2 runs (117 to 119 atoms): 34 to 59 s each on 16 vCPUs (AMD EPYC, Intel Xeon).", "rev-vdW-DF2 force constants of an adsorbate by finite differences in our DFT code (119 atoms): 341 s on 16 vCPUs (Intel Xeon)."]}